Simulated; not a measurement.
{"formula": "KPt2S3", "space_group": "R-3m", "property": "infrared spectrum", "method": {"name": "r²SCAN, from the harmonic vibrations at Γ and the Born charges", "program": "dft", "known_error": "In our tests of r²SCAN on 200 measured infrared and Raman lines of 41 crystals, half of the frequencies were within 1.6% and nine in ten within 7%, soft ones worst, but no intensity was compared with a measurement."}, "notes": ["By symmetry, the optical modes are 3A1g + 4Eg, seen in Raman spectra alone; 5A2u + 7Eu, seen in infrared spectra alone; and 2A1u + A2g, seen in neither.", "Only a few kinds of bond are examined in naming a mode's motion, so it may also stretch others.", "The lines are at their harmonic, transverse frequencies. Stability away from Γ wasn't calculated. Intensities are areas, averaged over directions and for a mole of the formula as it's written. A relative one has the largest as 100, and is null where symmetry forbids the line. Brackets give the direction of the field that is absorbed. Only the main shares of the kinetic energy are given.", "The values leave out spin–orbit coupling.", "The remaining notes are on the crystal's structure and ground state.", "The gap in r²SCAN is typically 20 to 30% too narrow, by our tests."], "structure": {"cell": {"a": 7.087, "c": 19.208}, "sites": [["K", "6c", 0, 0, 0.194], ["Pt", "3a", 0, 0, 0], ["Pt", "9e", 0.5, 0, 0], ["S", "18h", 0.1704, 0.8296, 0.0613]], "relaxed_in": "r²SCAN", "starting_structure": "a measured one from the Crystallography Open Database"}, "values": {"infrared_active_lines": 12, "strongest_line_cm-1": 322, "its_intensity_km_per_mol": 305, "total_intensity_km_per_mol": 491, "highest_polar_longitudinal_frequency_cm-1": 334, "lines": [{"frequency_cm-1": 50, "symmetry": "Eu (⊥ c)", "relative_intensity": 11, "raman_active": false, "kinetic_energy": "K 68%, Pt 28%"}, {"frequency_cm-1": 86, "symmetry": "Eg", "relative_intensity": null, "raman_active": true, "kinetic_energy": "K 100%"}, {"frequency_cm-1": 94, "symmetry": "Eu (⊥ c)", "relative_intensity": 10, "raman_active": false, "kinetic_energy": "Pt 70%, K 25%"}, {"frequency_cm-1": 103, "symmetry": "A2u (∥ c)", "relative_intensity": 2, "raman_active": false, "kinetic_energy": "Pt 79%"}, {"frequency_cm-1": 107, "symmetry": "Eu (⊥ c)", "relative_intensity": 1, "raman_active": false, "kinetic_energy": "Pt 91%"}, {"frequency_cm-1": 124, "symmetry": "A1g", "relative_intensity": null, "raman_active": true, "kinetic_energy": "K 99%"}, {"frequency_cm-1": 124, "symmetry": "A1u", "relative_intensity": null, "raman_active": false, "kinetic_energy": "Pt 87%"}, {"frequency_cm-1": 133, "symmetry": "A2u (∥ c)", "relative_intensity": 19, "raman_active": false, "kinetic_energy": "K 74%, Pt 25%"}, {"frequency_cm-1": 142, "symmetry": "A2u (∥ c)", "relative_intensity": 4, "raman_active": false, "kinetic_energy": "Pt 89%"}, {"frequency_cm-1": 192, "symmetry": "Eu (⊥ c)", "relative_intensity": 0, "raman_active": false, "kinetic_energy": "Pt 97%"}, {"frequency_cm-1": 275, "symmetry": "Eg", "relative_intensity": null, "raman_active": true, "kinetic_energy": "S 100%", "motion": "stretches Pt–S"}, {"frequency_cm-1": 295, "symmetry": "Eu (⊥ c)", "relative_intensity": 0, "raman_active": false, "kinetic_energy": "S 91%", "motion": "stretches Pt–S"}, {"frequency_cm-1": 297, "symmetry": "A2g", "relative_intensity": null, "raman_active": false, "kinetic_energy": "S 100%", "motion": "stretches Pt–S"}, {"frequency_cm-1": 298, "symmetry": "Eg", "relative_intensity": null, "raman_active": true, "kinetic_energy": "S 100%", "motion": "stretches Pt–S"}, {"frequency_cm-1": 304, "symmetry": "A2u (∥ c)", "relative_intensity": 4, "raman_active": false, "kinetic_energy": "S 79%, Pt 21%", "motion": "stretches Pt–S"}, {"frequency_cm-1": 322, "symmetry": "A1u", "relative_intensity": null, "raman_active": false, "kinetic_energy": "S 87%", "motion": "stretches Pt–S"}, {"frequency_cm-1": 322, "symmetry": "Eu (⊥ c)", "relative_intensity": 100, "raman_active": false, "kinetic_energy": "S 78%, Pt 22%", "motion": "stretches Pt–S"}, {"frequency_cm-1": 323, "symmetry": "A1g", "relative_intensity": null, "raman_active": true, "kinetic_energy": "S 100%", "motion": "stretches Pt–S"}, {"frequency_cm-1": 326, "symmetry": "A2u (∥ c)", "relative_intensity": 0, "raman_active": false, "kinetic_energy": "S 88%", "motion": "stretches Pt–S"}, {"frequency_cm-1": 331, "symmetry": "Eu (⊥ c)", "relative_intensity": 7, "raman_active": false, "kinetic_energy": "S 90%", "motion": "stretches Pt–S"}, {"frequency_cm-1": 350, "symmetry": "Eg", "relative_intensity": null, "raman_active": true, "kinetic_energy": "S 100%", "motion": "stretches Pt–S"}, {"frequency_cm-1": 353, "symmetry": "A1g", "relative_intensity": null, "raman_active": true, "kinetic_energy": "S 100%", "motion": "stretches Pt–S"}]}, "ground_state": {"method": "r²SCAN", "program": "dft", "energy_above_hull_meV_per_atom": 0, "magnetic_order": "none"}, "notes_on_the_results": {"notes": ["The Born charges, as means over directions and each element's atoms, are 1.31 for K, 0.71 for Pt and −0.91 for S. A line's dipole needn't follow from the mean Born charges, since their principal values run from 1.12 to 1.70 for K, from −1.02 to 3.00 for Pt and from −1.48 to −0.39 for S."]}, "run_times": {"this_property": ["r²SCAN DFPT Γ-point phonons, permittivity and Born charges with their ground state (12 atoms, 108 k-points, further k-points of its own for the field's response): 56 s on 16 vCPUs (AMD EPYC)."]}}